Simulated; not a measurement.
{"step": "RhCl3* + H* → RhCl2* + HCl*", "covered_by": "H*, 12 in the cell, or 11.9 a nm²", "face": "Rh(111)", "about": "Part of a network of reactions for the thermal atomic layer deposition of Rh on itself. The slab was cut from the crystal at rev-vdW-DF2's lattice (a = 3.811 Å), and is 6.6 Å thick, with its lowest 50% of atoms held. In rev-vdW-DF2's tests of this slab with Cl, CO and an adatom, a finer k-mesh than the energies' moved an energy of adsorption by up to 0.01 eV (0.6%), a wider cell (where the site was the same) by 0.04 eV (2.1%), and more held layers by 0.06 eV (3.0%), where the percentages are of those energies' mean size. The clean slab has no moment in rev-vdW-DF2, but r²SCAN+rVV10 has a magnetic state that is 3 meV an atom lower, which isn't used.", "method": "Plane-wave PAW DFT in our DFT code. rev-vdW-DF2 made the structures and vibrations, from starts that learned potentials proposed, and r²SCAN+rVV10, optB88-vdW and RPBE are single points on those structures. optB88-vdW is close kin to rev-vdW-DF2, so their agreement shows little. RPBE has no dispersion, so it binds large fragments too weakly, to the slab and to each other. A star marks what is adsorbed. Energies are electronic, with no zero-point energy unless they say so. PET-MAD ran with D3 dispersion. The slab is Rh64, with its lowest 32 atoms held, in a cell of 1.01 nm² by 25 Å, with a dipole correction. Its k-mesh is 2×2 shifted for structures and 3×3 shifted for energies, which are extrapolated from a Gaussian smearing of 0.2 eV. Each energy had a search for lower electronic states. rev-vdW-DF2's also tested for a magnet, and the other methods have spin only where it found one. In a bond or a structure the slab's atoms are marked (s) and the layer's (l), and z is from the slab's highest atom under the layer alone. Atoms count as bonded within 1.22 times the sum of their covalent radii plus 0.1 Å, and hollows of different stacking aren't told apart. Wavenumbers are with the slab held still, so by the reduced mass the stretch of a bond to one of its atoms is too low, by up to about half where that atom is much the lighter. The layer is held still too, so the stretch of a heavy atom's bond to one of its light atoms can be several times too low. The layer's copies are spectators, and whatever the equation names is added to them. Every structure has that same count, which stay whole on the slab but are arranged anew, and its energy is taken against the layer alone, as its own search arranged it, which needn't be the lowest way. What is added can squeeze the spectators into the rest of a small cell, which can cost more than on a wide face at this coverage. Only a metal atom that is added, bare or in a complex, may bond to spectators, and not if one of its ligands is their like. Any other bond to one counts as another species, and so as another step. Whether such a layer would form, or last at a process's temperature, isn't tested here. Each reactant and product is at its lowest found, in a cell of its own with the whole layer. But RhCl3* was sought by landing the free molecule, so a lower form may lie behind a barrier. A path may pass through such a form, and the values still count from the given one.", "the_layer_alone_in_rev-vdW-DF2": {"copies_by_their_bonds": {"H to 3 Rh": 12}}, "search": "The learned potential PET-MAD began 18 scans and 40 guesses with the bonds half made, tried tops in 64 further arrangements of the spectators, and refined the lowest. DFT tried 2 of its lowest paths, and a lower one may exist. Moves between sites, of the spectators too, are taken to be faster than the step.", "known_errors": ["Against 15 barriers of small molecules on Ru, Rh, Ir and NiAl, derived from measurements (three are those of functionals that match molecular beams, one of them RPBE), the mean absolute error was 0.41 eV (46% of the mean size) in rev-vdW-DF2, 0.50 (55%) in r²SCAN+rVV10, 0.35 (39%) in optB88-vdW and 0.16 (18%) in RPBE. On average rev-vdW-DF2 put the 7 from the gas 0.56 eV (77%) too low, the 5 splittings on the surface 0.29 eV (31%) too low and the 3 recombinations 0.28 eV (22%) too high. In rev-vdW-DF2, 29 differences between them of over 0.2 eV (0.87 on average) were 58% off, and 86% had the right sign. So rev-vdW-DF2 missed our pass mark (0.2 eV and 25%, with differences under 50% off and 85% right in sign). RPBE met it. Trends between faces are barely tested. No measured case had a halogen, a precursor or a large ligand, or was on Mo or a silicide.", "In all 26 whole reactions that were checked against tabulated enthalpies (of metal halides, carbonyls and RuO₄), all four methods put the way from the gaseous precursor to the film too far uphill, by a mean 1.6 to 1.9 eV a molecule (47% to 57% of the mean size). Their spread doesn't show this error, and how it's shared among the steps is unknown.", "That check is of clean faces. Among spectators only two values were checked, water's binding among O on Ru and CO's barrier to burning among O on Rh (with 0.44 of a layer, against the measured 0.5), and the mean absolute error was 0.18 eV (20% of the mean size) in rev-vdW-DF2, 0.33 (37%) in r²SCAN+rVV10, 0.18 (21%) in optB88-vdW and 0.27 (30%) in RPBE. These are too few for a pass.", "A lower arrangement may exist. A fragment that is no step's reactant has seldom had such a start.", "Of 161 random states and tops on covered faces, a search twice as long from another seed found one lower by over 0.1 eV for 29 (18%), by 1.12 eV at most, and only a higher one for 25. It found one for 1 of the 2 that had none.", "In 14 random cases with no spin in the narrower cells, VASP's r²SCAN+rVV10 gave the saddles' heights over their two ends within 0.008 eV of this program's on average (1.0% of their mean size), and 0.04 eV at worst."], "outcome": "The top is a saddle that was converged on DFT's forces, with a negative curvature along its mode. DFT relaxations from its two sides gave the structures before and after it. Those could stop at 0.05 eV/Å, so either may be a shelf and no true minimum. It's the highest point of a path of several stages, not all of which DFT followed.", "top_above_the_reactants_eV": {"covered": {"r²SCAN+rVV10": 1.7, "optB88-vdW": 1.63, "RPBE": 1.44}}, "rates": {"about": "By transition-state theory, at kT/h over the highest in free energy of the top and the two sides, with no tunnelling, diffusion or count of equivalent paths. Where two fragments meet, a constant is per site, and is to be multiplied by both coverages. The adsorbate's atoms vibrate harmonically on a rigid slab, with imaginary modes and those under 50 cm⁻¹ raised to that, which understates the entropy of what is loosely bound. They leave out the layer's own vibrations and the entropy of its arrangements. The products apart have no energy here, so no rise to them is counted.", "°C": [200, 300, 400], "forward": {"rev-vdW-DF2_zero_point_change_to_the_top_eV": -0.08, "rev-vdW-DF2_prefactor_over_the_top_at_300_°C_per_s": "1.2e+13", "log10_rate_constant_per_s": {"rev-vdW-DF2": [-3.4, -0.5, 1.6], "r²SCAN+rVV10": [-4.3, -1.2, 1.0], "optB88-vdW": [-3.5, -0.6, 1.5], "RPBE": [-1.5, 1.1, 3.0], "range": [2.8, 2.3, 2.0], "range_without_RPBE": [0.9, 0.7, 0.6]}}}, "in_rev-vdW-DF2": {"apart": {"RhCl3*": "Rh to 3 Rh; Cl to 1 Rh (×3)", "H*": "H to 3 Rh"}, "along_the_path": {"before": {"eV_against_the_top_on_the_structures_mesh": -0.75, "parting_Rh1–Cl3_Å": 2.26, "forming_Cl3–H5_Å": 4.96, "bonded": "Rh to 3 Rh; Cl to 1 Rh; Cl to 2 Rh; H to 3 Rh"}, "top": {"eV_against_the_top_on_the_structures_mesh": 0.0, "parting_Rh1–Cl3_Å": 2.43, "forming_Cl3–H5_Å": 1.56, "bonded": "Rh to 3 Rh; Cl to 1 Rh; Cl to 2 Rh; H to 1 Rh"}, "after": {"eV_against_the_top_on_the_structures_mesh": -0.1, "parting_Rh1–Cl3_Å": 2.58, "forming_Cl3–H5_Å": 1.33, "bonded": "Rh to 3 Rh; Cl to 1 Rh (×2)"}}, "at_the_top": {"bonds_to_the_slab_Å": {"Rh1–Rh(s)": [2.51, 2.85, 3.09], "Cl2–Rh(s)": [2.4], "Cl4–Rh(s)": [2.41, 2.76], "H5–Rh(s)": [1.92]}, "own_bonds_Å": {"Rh1–Cl2": 2.28, "Rh1–Cl3": 2.43, "Rh1–Cl4": 2.31, "Cl3–H5": 1.56}, "bader_charge_e": -0.38, "bader_charges_e": {"Rh1": 0.46, "Cl2": -0.36, "Cl3": -0.33, "Cl4": -0.36, "H5": 0.21}, "work_function_eV": {"the_layer_alone": 5.45, "with_it": 5.45}, "wavenumbers_cm-1": "622i 44 53 70 110 122 156 178 194 206 251 268 310 487 765", "to_the_nearest_spectators_Å": ["H5–H(l) 1.71", "H5–H(l) 2.47", "Cl2–H(l) 2.58"], "structure_Å": "Rh1 0.00 0.00 2.26; Cl2 1.49 -1.72 2.38; Cl3 1.64 1.52 3.21; Cl4 -1.63 1.64 2.23; H5 2.03 2.15 1.84; Rh(s) -2.08 0.66 0.08; Rh(s) -0.65 -1.72 0.09; Rh(s) 0.71 0.60 -0.07; Rh(s) 2.00 -1.73 0.03; Rh(s) -0.74 2.96 -0.03; Rh(s) 2.05 2.91 0.07; H(l) 0.65 2.25 0.83; H(l) 2.01 4.47 0.99; H(l) 3.48 -2.56 0.95"}}, "notes": ["The clean face's top is no saddle.", "Where a top lies below the reactants or the products, the barrier is only the rise to the higher of those."], "doubts": ["Some of these results are doubtful; see the notes after them."], "notes_on_the_results": {"doubts": ["In rev-vdW-DF2 2 of 5 starts of RhCl3* on the clean face didn't stay as they were. The lowest of those became RhCl2* + Cl*, 0.22 eV below the given state, which may be short-lived.", "On PET-MAD 87 of 112 starts of RhCl3* on the clean face broke up, so it may split as it lands. Its state is only the lowest that stayed whole.", "Past the top the new bond has formed, but the products are still joined. DFT didn't follow the rest of the way, so the barrier may be too low."]}, "run_times": ["a search for a fragment's layers with the learned potential PET-MAD (88 atoms): 686 s on 16 vCPUs (AMD EPYC).", "anneals by molecular dynamics, and relaxations with a learned potential, and not DFT (76 atoms): 61 s on one shared H100.", "relaxations with a learned potential, and not DFT (76 atoms): 1 s on one shared H100.", "rev-vdW-DF2 relaxation of a slab in our DFT code, 4 runs (76 atoms): 27 to 31 s each on 16 vCPUs (AMD EPYC).", "rev-vdW-DF2 single point on a slab in our DFT code, with a search for lower electronic states, 4 runs (76 to 81 atoms): 24 to 1,042 s each on 16 vCPUs (AMD EPYC, Intel Xeon).", "a search for a fragment's poses with the learned potential PET-MAD (68 atoms): 788 s on 16 vCPUs (AMD EPYC).", "a search for a step's saddles with the learned potential PET-MAD, 2 runs (69 to 81 atoms): 2,265 to 3,310 s each on 16 vCPUs (AMD EPYC, Intel Xeon).", "a search for a fragment's poses among spectators with the learned potential PET-MAD (80 atoms): 565 s on 16 vCPUs (AMD EPYC).", "rev-vdW-DF2 search for a saddle and its ends in our DFT code, with the learned potential PET-MAD choosing the steps (81 atoms): 1,430 s on 16 vCPUs (AMD EPYC).", "r²SCAN+rVV10 single point on a slab in our DFT code, with a search for lower electronic states, 2 runs (76 to 81 atoms): 164 to 273 s each on 16 vCPUs (AMD EPYC, Intel Xeon).", "optB88-vdW single point on a slab in our DFT code, with a search for lower electronic states, 2 runs (76 to 81 atoms): 52 to 105 s each on 16 vCPUs (Intel Xeon).", "RPBE single point on a slab in our DFT code, with a search for lower electronic states, 2 runs (76 to 81 atoms): 53 to 100 s each on 16 vCPUs (AMD EPYC, Intel Xeon).", "rev-vdW-DF2 force constants of an adsorbate by finite differences in our DFT code (81 atoms): 719 s on 16 vCPUs (Intel Xeon)."]}